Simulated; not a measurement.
{"material": "amorphous SiO₂/largely crystalline HfO₂ with an oxide layer of B, at 10.9×10¹⁴ cations/cm²", "family": "thinner and thicker dipole layers between amorphous silica and largely crystalline hafnia", "design": {"dopant": "B", "codopant": null, "share": 50, "cations": 12}, "added_cations_1e14_per_cm2": {"B": 10.88}, "method": "Learned potentials made this structure. NEP89 quenched the two films, and PET-MAD relaxed them, and then, with every mass set to 25 u, melted the middle of the stack at 5000 K, held it at 3200 K for 4.5 ps, cooled it to 1400 K in 9 ps and then to 100 K, and relaxed it. r²SCAN at 500 eV (PAW, Γ point, dipole correction) then relaxed it for up to 12 steps, towards 0.12 eV/Å. Atoms tagged 0 stayed where the potentials put them, and those tagged 2 moved as one body. The undoped stacks' and crystalline oxides' values were calculated beforehand in the DFT code, with the same PAW files. A threshold shift is the vacuum step of a blank, which is the same stack with a layer of HfO₂, less this stack's. The blank's layer has as many cations as this one. What HSE06 adds to the blank is taken from a blank with eight. No cell was tested for whether bonds still join the silica to the hafnia.", "check_against_measurements": "At this dose the method failed its check. With La, Al and Y, mean shifts from the blank were 0.37 V off, where predicting no shift gives 0.29, though the three came out in the measured order. From the stack with no layer, which wasn't the check's zero, they were 0.20 V off. The measured values were interpolated or scaled from other doses, and the other elements and quantities are unchecked at this one. No measured shift was compared for B.", "limits": "There is no silicon channel, gate metal or fixed charge, and the layer was put at the interface by hand. The potentials have no explicit long-range electrostatics. PET-MAD's energies favour large dipoles more than r²SCAN's do, so it probably exaggerates differences between layers. The slab's free faces can set its gap. The melt's height is fixed by an assumed volume for each oxide, which the added thickness mostly repeats.", "note": "This is one small glass. Its step scatters from glass to glass by 0.6 to 1.2 V, depending on the layer, so only the mean of many is a prediction. A state's shares are as the DFT code divides it among the atoms, and another division would give other shares.", "zero_of_the_shifts": "The blank only adds HfO₂ to HfO₂, which should shift nothing, yet its vacuum step lies 0.41 ± 0.05 V from that of the stack with no layer, for an unknown cause. So the zero of these shifts is unsure by about that much, and those from the blank were mostly more negative than the measured ones. This layer's mean shift is negative from the blank and positive from the stack with no layer, so the calculation doesn't show which way it moves a threshold.", "threshold_shift_of_all_cells_V": {"mean": -0.184, "standard_error": 0.105, "cells": 127, "mean_from_the_stack_with_no_layer": 0.22}, "r2SCAN": {"vacuum_step_hafnia_less_silica_eV": -1.314, "slab_gap_eV": 4.184, "highest_filled_state_shares": {"O": 0.94, "Si": 0.0, "Hf": 0.03, "B": 0.03}, "lowest_empty_state_shares": {"O": 0.38, "Si": 0.0, "Hf": 0.61, "B": 0.01}, "threshold_shift_V": -0.678, "largest_force_left_eV_per_angstrom": 0.109, "dopants": {"B": {"effective_coordination_number": 2.87, "oxygen_bond_angstrom": 1.354, "share_of_its_oxygens_on_Si": 0.29, "share_of_its_oxygens_on_Hf": 0.46}}, "Si_O_Si_bridges": 42, "oxygens_on_one_Si": 12, "O_O_bonds": 0}, "structure_from_the_learned_potentials": {"cell_angstrom": [10.5, 10.5, 30.0], "elements": "O O Si O Si Si Si O O O O Si O O O O O O O Si O Si O Si O Si Si O O Si O Si O O O O O Si O O Si O Si Si O O Si O O O O Si Si O O O Si O Si O O O O O O O O Si O Si Si O Hf O O Hf O Hf O O Hf O Hf O O O O O Hf Hf O O Hf O O O O Hf O O Hf O O O O O O O Hf Hf O O O O Hf O Hf O Hf Hf O O Hf Hf Hf O O Hf O O Hf O Hf O O O O Hf O Hf O O O O O B O B O O B O B O B O B B O O O O O O O O O O O B B B B B", "tags": "011100011011011010010101011011011011110001000101111110110001100010011101221111111222212112211211212112111122122121222221122211212222211122112121111111111111111111111111111111", "positions_angstrom": [[1.367, 3.552, 9.039], [3.208, 4.803, 10.524], [6.802, 4.984, 9.559], [5.458, 2.242, 14.505], [2.68, 0.043, 7.244], [1.785, 3.06, 7.543], [7.221, 2.867, 5.928], [9.257, 0.148, 17.462], [0.607, 9.468, 12.212], [1.906, 1.447, 7.476], [6.955, 9.588, 11.746], [3.232, 7.662, 12.075], [5.672, 4.278, 8.631], [0.729, 5.491, 14.791], [4.923, 3.827, 12.244], [3.459, 10.0, 8.59], [2.98, 2.554, 13.734], [0.466, 3.497, 6.618], [2.461, 7.602, 8.57], [0.256, 2.586, 12.33], [6.526, 1.433, 5.527], [0.262, 6.532, 11.683], [8.234, 2.994, 7.28], [7.616, 10.349, 10.46], [9.153, 5.465, 6.55], [4.531, 5.175, 11.419], [10.313, 10.209, 13.461], [6.089, 9.77, 6.761], [9.198, 10.266, 10.678], [5.377, 0.65, 14.064], [8.081, 5.749, 8.868], [10.333, 9.146, 10.794], [0.513, 5.167, 10.863], [5.876, 3.805, 6.141], [6.848, 1.213, 19.779], [9.875, 7.583, 10.828], [5.786, 5.775, 10.573], [1.72, 4.139, 10.481], [10.291, 7.312, 7.863], [7.688, 7.738, 7.338], [4.943, 3.433, 7.451], [3.467, 6.317, 20.147], [8.811, 6.591, 7.671], [9.366, 3.856, 6.398], [3.839, 0.305, 6.096], [3.76, 8.365, 10.719], [5.399, 0.698, 6.493], [1.628, 2.893, 11.521], [8.653, 3.526, 18.427], [7.243, 1.414, 10.589], [1.744, 7.1, 11.914], [0.036, 10.074, 16.675], [8.009, 2.654, 11.263], [5.242, 8.067, 8.551], [7.54, 3.96, 10.528], [1.409, 3.306, 15.271], [3.756, 8.474, 9.122], [8.5, 3.417, 5.008], [6.584, 8.789, 7.928], [4.752, 1.066, 12.58], [9.605, 2.572, 11.194], [1.533, 9.385, 6.947], [3.312, 3.668, 7.241], [7.314, 9.8, 8.977], [8.813, 9.641, 13.254], [0.505, 9.265, 9.34], [5.182, 1.82, 7.683], [3.972, 8.756, 14.735], [0.127, 1.251, 13.179], [4.503, 2.585, 13.171], [1.046, 8.33, 8.126], [3.3, 8.716, 13.271], [8.431, 9.642, 23.457], [4.933, 0.577, 24.985], [4.528, 4.354, 17.173], [2.231, 8.596, 17.565], [8.413, 3.739, 21.321], [4.694, 5.096, 18.995], [10.058, 6.106, 19.688], [6.334, 7.401, 20.578], [10.193, 2.841, 20.847], [10.179, 5.51, 23.176], [1.427, 4.39, 23.461], [3.181, 0.254, 23.173], [3.18, 5.501, 23.167], [8.256, 6.809, 21.824], [10.181, 0.259, 23.165], [5.497, 5.58, 15.386], [1.537, 5.516, 19.766], [6.681, 6.977, 24.558], [1.429, 0.576, 24.986], [6.419, 9.58, 18.692], [4.978, 0.078, 19.814], [1.427, 3.018, 24.936], [5.307, 7.881, 14.706], [10.182, 4.884, 17.197], [4.926, 3.019, 24.94], [8.39, 10.391, 19.306], [3.179, 2.975, 22.979], [8.565, 9.461, 21.284], [6.574, 2.896, 20.878], [8.428, 5.829, 24.992], [1.425, 1.638, 21.277], [1.438, 4.193, 21.392], [1.534, 6.776, 18.148], [1.3, 7.231, 21.031], [10.18, 8.232, 22.979], [6.68, 8.23, 22.975], [9.806, 6.774, 17.723], [10.181, 6.98, 24.564], [4.93, 5.828, 24.981], [8.9, 8.28, 19.098], [10.181, 2.983, 22.978], [1.701, 9.762, 21.136], [3.181, 6.974, 24.554], [3.18, 8.227, 22.97], [10.182, 1.726, 24.559], [6.682, 0.258, 23.168], [6.681, 1.724, 24.563], [3.175, 2.809, 20.889], [0.395, 3.671, 19.096], [8.432, 0.576, 24.985], [1.43, 9.641, 23.457], [3.181, 1.724, 24.564], [9.758, 7.731, 20.939], [4.928, 4.179, 21.218], [8.43, 8.271, 24.931], [3.134, 8.117, 20.859], [4.93, 8.269, 24.929], [8.432, 3.018, 24.933], [4.93, 4.386, 23.46], [6.681, 5.505, 23.169], [8.431, 4.393, 23.463], [3.537, 9.028, 19.075], [3.014, 3.969, 19.291], [9.58, 1.205, 20.116], [1.433, 8.27, 24.93], [4.932, 9.64, 23.457], [2.98, 0.911, 19.813], [6.787, 7.623, 18.522], [1.432, 5.828, 24.987], [4.884, 1.692, 21.099], [6.675, 2.979, 22.982], [8.112, 3.799, 15.095], [10.482, 3.778, 13.391], [5.962, 6.719, 14.876], [7.884, 7.702, 16.714], [7.693, 4.482, 18.567], [3.003, 8.2, 15.86], [9.92, 6.478, 13.062], [7.503, 9.84, 12.993], [5.125, 6.799, 18.084], [4.519, 4.776, 15.913], [0.18, 8.474, 17.036], [10.207, 6.269, 14.36], [7.864, 5.79, 18.301], [7.073, 7.465, 21.68], [0.645, 4.159, 14.528], [9.506, 6.875, 15.368], [1.502, 10.461, 17.273], [7.308, 6.778, 14.536], [3.558, 4.377, 15.022], [4.758, 9.439, 21.361], [0.112, 10.05, 15.03], [4.384, 10.303, 15.01], [7.62, 2.709, 12.863], [4.154, 6.372, 12.431], [6.767, 10.364, 14.003], [6.503, 4.074, 19.161], [9.942, 3.998, 18.155], [2.676, 3.381, 14.772], [8.154, 7.164, 15.496], [7.841, 3.276, 14.026], [1.972, 0.523, 20.687]]}, "structure_after_r2SCAN": {"cell_angstrom": [10.5, 10.5, 30.0], "elements": "O O Si O Si Si Si O O O O Si O O O O O O O Si O Si O Si O Si Si O O Si O Si O O O O O Si O O Si O Si Si O O Si O O O O Si Si O O O Si O Si O O O O O O O O Si O Si Si O Hf O O Hf O Hf O O Hf O Hf O O O O O Hf Hf O O Hf O O O O Hf O O Hf O O O O O O O Hf Hf O O O O Hf O Hf O Hf Hf O O Hf Hf Hf O O Hf O O Hf O Hf O O O O Hf O Hf O O O O O B O B O O B O B O B O B B O O O O O O O O O O O B B B B B", "tags": "011100011011011010010101011011011011110001000101111110110001100010011101221111111222212112211211212112111122122121222221122211212222211122112121111111111111111111111111111111", "positions_angstrom": [[1.367, 3.552, 9.039], [3.2, 4.736, 10.545], [6.803, 4.984, 9.563], [5.478, 2.231, 14.5], [2.68, 0.043, 7.244], [1.785, 3.06, 7.543], [7.221, 2.867, 5.928], [9.48, -0.078, 17.543], [0.626, 9.439, 12.2], [1.906, 1.447, 7.476], [7.009, 9.557, 11.751], [3.211, 7.655, 12.057], [5.672, 4.278, 8.631], [0.944, 5.506, 14.723], [5.019, 3.842, 12.218], [3.459, 10.0, 8.59], [3.058, 2.755, 13.703], [0.466, 3.497, 6.618], [2.461, 7.602, 8.57], [0.269, 2.545, 12.426], [6.526, 1.433, 5.527], [0.257, 6.52, 11.66], [8.234, 2.994, 7.28], [7.633, 10.344, 10.464], [9.153, 5.465, 6.55], [4.53, 5.165, 11.402], [10.371, 10.135, 13.496], [6.089, 9.77, 6.761], [9.216, 10.269, 10.673], [5.409, 0.653, 14.026], [8.081, 5.749, 8.868], [10.333, 9.132, 10.795], [0.492, 5.128, 10.881], [5.876, 3.805, 6.141], [7.11, 1.005, 19.918], [9.842, 7.574, 10.833], [5.775, 5.787, 10.553], [1.701, 4.096, 10.505], [10.291, 7.312, 7.863], [7.688, 7.738, 7.338], [4.943, 3.433, 7.451], [3.699, 6.118, 20.269], [8.811, 6.591, 7.671], [9.366, 3.856, 6.398], [3.839, 0.305, 6.096], [3.772, 8.389, 10.726], [5.399, 0.698, 6.493], [1.597, 2.852, 11.542], [8.899, 3.333, 18.51], [7.262, 1.41, 10.625], [1.737, 7.111, 11.789], [0.229, 9.864, 16.701], [7.999, 2.666, 11.305], [5.242, 8.067, 8.551], [7.549, 3.96, 10.529], [1.606, 3.37, 15.382], [3.756, 8.474, 9.122], [8.5, 3.417, 5.008], [6.584, 8.789, 7.928], [4.762, 1.092, 12.556], [9.591, 2.568, 11.318], [1.533, 9.385, 6.947], [3.312, 3.668, 7.241], [7.314, 9.8, 8.977], [8.859, 9.592, 13.291], [0.505, 9.265, 9.34], [5.182, 1.82, 7.683], [4.058, 8.7, 14.683], [0.168, 1.188, 13.248], [4.566, 2.616, 13.15], [1.046, 8.33, 8.126], [3.204, 8.648, 13.313], [8.68, 9.418, 23.563], [5.182, 0.354, 25.09], [4.861, 4.269, 17.254], [2.459, 8.418, 17.617], [8.667, 3.525, 21.427], [4.949, 4.911, 19.125], [10.292, 5.894, 19.776], [6.571, 7.162, 20.71], [10.449, 2.653, 20.944], [10.428, 5.286, 23.281], [1.676, 4.167, 23.567], [3.43, 0.03, 23.278], [3.428, 5.278, 23.272], [8.507, 6.603, 21.948], [10.43, 0.035, 23.27], [5.594, 5.788, 15.575], [1.783, 5.33, 19.844], [6.93, 6.754, 24.663], [1.678, 0.352, 25.091], [6.663, 9.384, 18.824], [5.21, -0.117, 19.916], [1.676, 2.794, 25.041], [5.42, 7.896, 14.42], [10.416, 4.695, 17.268], [5.175, 2.796, 25.045], [8.646, 10.2, 19.418], [3.428, 2.752, 23.085], [8.823, 9.254, 21.374], [6.828, 2.69, 20.986], [8.677, 5.606, 25.097], [1.658, 1.447, 21.399], [1.686, 4.004, 21.479], [1.756, 6.604, 18.231], [1.536, 7.045, 21.108], [10.429, 8.009, 23.084], [6.929, 8.007, 23.08], [10.033, 6.583, 17.795], [10.43, 6.756, 24.669], [5.179, 5.604, 25.086], [9.168, 8.082, 19.186], [10.43, 2.759, 23.083], [1.939, 9.57, 21.258], [3.43, 6.751, 24.66], [3.429, 8.004, 23.076], [10.431, 1.502, 24.665], [6.931, 0.035, 23.273], [6.93, 1.5, 24.668], [3.416, 2.615, 20.99], [0.645, 3.484, 19.174], [8.68, 0.353, 25.091], [1.679, 9.418, 23.562], [3.43, 1.501, 24.669], [10.0, 7.51, 21.037], [5.172, 3.971, 21.327], [8.679, 8.048, 25.036], [3.369, 7.928, 20.952], [5.178, 8.046, 25.034], [8.681, 2.794, 25.038], [5.179, 4.163, 23.566], [6.93, 5.282, 23.275], [8.68, 4.17, 23.568], [3.73, 8.849, 19.163], [3.273, 3.78, 19.382], [9.854, 1.017, 20.192], [1.682, 8.046, 25.035], [5.181, 9.417, 23.562], [3.208, 0.723, 19.932], [7.024, 7.436, 18.652], [1.681, 5.605, 25.092], [5.126, 1.497, 21.192], [6.924, 2.756, 23.088], [8.034, 3.866, 15.12], [10.556, 3.699, 13.544], [6.083, 6.802, 14.86], [8.045, 7.532, 16.811], [7.945, 4.292, 18.673], [3.314, 8.069, 15.937], [9.989, 6.454, 13.085], [7.56, 9.829, 12.997], [5.347, 6.651, 18.276], [4.748, 4.818, 16.041], [0.408, 8.257, 17.027], [10.338, 6.212, 14.362], [8.108, 5.602, 18.4], [7.315, 7.243, 21.809], [0.815, 4.151, 14.593], [9.618, 6.669, 15.429], [1.708, 10.251, 17.276], [7.434, 6.826, 14.569], [3.783, 4.408, 15.161], [5.006, 9.235, 21.453], [0.227, 9.887, 15.048], [4.435, 10.259, 14.946], [7.58, 2.761, 12.893], [4.111, 6.35, 12.407], [6.834, 10.435, 13.966], [6.763, 3.892, 19.289], [10.19, 3.805, 18.235], [2.859, 3.484, 14.845], [8.289, 7.039, 15.576], [7.794, 3.328, 14.055], [2.205, 0.333, 20.81]]}, "run_times": ["melt and quench of 2 cells with the learned potential PET-MAD, 64 runs (174 atoms): 2,327 to 4,877 s each on 4 vCPUs (AMD EPYC, Intel Xeon).", "r²SCAN relaxation, 128 runs (174 atoms): 106 to 581 s each on 16 vCPUs (AMD EPYC, Intel Xeon).", "HSE06 single point, 4 runs (174 atoms): 406 to 969 s each on 16 vCPUs (AMD EPYC, Intel Xeon)."]}